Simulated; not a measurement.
{"formula": "Ba8NiRh2", "space_group": "C2/m", "property": "Bader charges", "method": {"name": "r²SCAN+rVV10, with Bader's analysis of the density", "program": "our DFT code", "known_error": "In our tests on over 100 crystals, our DFT code's and VASP's mean charges of an element differed by 0.01 e in the median, and by about 0.3 e at most, in perchlorates, where our DFT code's match a calculation with all the electrons."}, "notes": ["Sites are numbered by element in the order of the structure's list, and are given only where an element's atoms differ by 0.05 e or more.", "A Bader charge is not an oxidation state: in a salt it's usually smaller, and in an alloy it also counts how the atoms share the space.", "Our own script averages the atoms' charges, and gives any maximum of the density on a bond between two like atoms of a non-metal or metalloid to those atoms.", "The remaining notes are on the crystal's structure and ground state.", "r²SCAN+rVV10 can give a metal moments that are too large, or that the real one lacks, and can choose the wrong order."], "caution": "Some of these results are doubtful; see the notes after them.", "structure": {"cell": {"a": 14.608, "b": 9.01, "c": 7.561, "beta": 90.97}, "sites": [["Ba", "4i", 0.1306, 0, 0.3045], ["Ba", "4i", 0.3779, 0, 0.6933], ["Ba", "8j", 0.1325, 0.2377, 0.8356], ["Ni", "2a", 0, 0, 0], ["Rh", "4i", 0.2658, 0, 0.9804]], "relaxed_in": "r²SCAN+rVV10", "starting_structure": "a calculated one from the Alexandria database"}, "values": {"mean_charges_e": null}, "ground_state": {"method": "r²SCAN+rVV10", "program": "our DFT code", "energy_above_hull_meV_per_atom": 78, "magnetic_order": "ferromagnetic", "kind_of_order_is_decided_in_this_method": false}, "notes_on_the_results": {"notes": ["A run for this analysis departs from the ground state's: a moment differs by 0.87 μB. So one of the two isn't converged, or they are in different states. For that reason its figures, which follow, don't count as the crystal's values.", "Bader charges, in e, as each element's mean: Ba +0.64, Ni −1.53 and Rh −1.78.", "Where an element's atoms differ, their charges by site are: Ba1 +0.42 to +0.59, Ba2 +0.44 and Ba3 +0.79.", "The atoms' regions have mean volumes, in Å³, of: Ba 47.1, Ni 38.9 and Rh 40.8.", "The remaining notes are on the crystal's structure and ground state.", "The magnetic order is undecided, since a rougher run with opposed spins, which are slight within the atomic spheres, ended near or below parallel spins and wasn't followed up.", "In its magnetic order, a distortion shifts atoms by up to 0.01 Å, which is averaged out in the structure that is given."]}, "run_times": {"this_property": ["Our DFT code, r²SCAN+rVV10 single point with Bader charges (22 atoms, 96 k-points, spin-polarised): 20 min on 32 vCPUs (AMD EPYC)."]}}